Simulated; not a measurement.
{"formula": "Cu2HgSiSe2S2", "space_group": "Fmm2", "property": "large polarons", "method": {"name": "r²SCAN, by Fröhlich's model and Feynman's solution of it, from the band masses, the Born charges and the vibrations at Γ", "program": "dft", "known_error": "In our tests on six simple semiconductors and halides, the electrons' coupling lay within 20% of the value that follows from measurements in five (listed by Devreese, arXiv:cond-mat/0004497) and was half of it in CuCl (whose measured phonon we took from memory), and holes, edges of d or f bands and compounds of Pb, Bi or Po weren't tested."}, "notes": ["Spin–orbit coupling is left out. Where an edge is made of the levels of Hg or Se, other than s levels, it can change that carrier's mass severalfold, and the other values change with the mass.", "Masses are in electron masses, at the polar phonons' energy from each band edge, and α is the Fröhlich coupling. The model leaves out short-range forces, which can trap a carrier whatever its α.", "Here k is in the reciprocal vectors of the cell that is given.", "The remaining notes are on the crystal's structure and ground state.", "r²SCAN puts Cu's and Ag's filled d levels too high, so such a compound's gap is typically 0.6 to 1.1 eV too narrow, and can close."], "caution": "Some of these results are doubtful; see the notes after them.", "structure": {"cell": {"a": 7.92, "b": 7.962, "c": 10.574}, "sites": [["Cu", "8b", 0.25, 0.25, 0], ["Hg", "4a", 0, 0, 0.2376], ["Si", "4a", 0, 0, 0.7272], ["Se", "8c", 0, 0.2195, 0.8681], ["S", "8d", 0.2167, 0, 0.6043]], "relaxed_in": "r²SCAN", "starting_structure": "a calculated one from the Open Quantum Materials Database"}, "values": {"electron_frohlich_coupling": null, "electron_polaron_binding_meV": null, "electron_polaron_mass_m_e": null, "hole_frohlich_coupling": null, "hole_polaron_binding_meV": null, "hole_polaron_mass_m_e": null, "mean_longitudinal_polar_phonon_meV": null}, "ground_state": {"method": "r²SCAN", "program": "dft", "energy_above_hull_meV_per_atom": 23, "magnetic_order": "none"}, "notes_on_the_results": {"notes": ["A polar vibration is so soft that the coupling depends on small errors in the forces. The lowest polar one lies at 32 cm⁻¹, and its kinetic energy is 56% Hg, 22% Cu and 20% Se. Adding (2.5 meV)² to the square of each vibration's energy changes the coupling by more than our limit of 8%.", "ε∞ is 9.54 and ε₀ is 14.9, and 1/ε∞ − 1/ε₀, as a mean over directions, is 0.0371. The longitudinal polar modes that screen most lie between 4 and 60 meV. One mean stands for them only roughly. Of all this, only ε∞ counts as a value.", "Electrons, at Γ: the conductivity mass is 0.14, and α uses ⟨√m⟩² = 0.15. Summed over the polar modes, α is 0.44, and with a mean phonon of 18 meV the length √(ħ/2mω) is 38.7 Å. The polaron is bound by 7.7 meV, and its mass is 0.15. None of these numbers for the electrons counts as a value, since they rest on that soft vibration.", "Holes, at Γ: the conductivity mass is 0.57, and α uses ⟨√m⟩² = 0.65. Summed over the polar modes, α is 0.97, and with a mean phonon of 17 meV the length √(ħ/2mω) is 18.4 Å. The polaron is bound by 17.0 meV, and its mass is 0.71. With the band's anisotropy, the coupling is taken to add to the polaron's mass as α = 1.22 would in a round band. By direction and band, the masses run from about 0.17 to 1.5 or more, so one mass stands for them only roughly. Another valley at the zone-boundary point k = (0, 1, 0), 0.09 eV further from the gap, is left out. None of these numbers for the holes counts as a value, since they rest on that soft vibration.", "With so narrow a calculated gap, ε∞ and a light band's mass can be far off, and the polarons' values with them."]}, "run_times": {"this_property": ["r²SCAN DFPT Γ-point phonons, permittivity and Born charges with their ground state (8 atoms, 245 k-points, further k-points of its own for the field's response): 85 s on 16 vCPUs (AMD EPYC).", "r²SCAN single point with band energies, 4 runs (8 atoms, 128 k-points): from 13 s (bands at 5 k-points) to 50 s (bands at 56 k-points) on 4 vCPUs, summing to 2.1 min.", "Together these used 31 vCPU-minutes."]}}